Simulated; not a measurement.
{"formula": "Zn4AsPI2", "space_group": "I-4", "property": "spin–orbit splittings at the band edges", "method": {"name": "r²SCAN with spin–orbit coupling", "program": "dft", "known_error": "In our tests on 11 semiconductors with no atom heavier than tellurium, r²SCAN's split-off energies were typically 5% under the measured ones (in Carrier and Wei, arXiv:cond-mat/0403409), while its gaps are usually too narrow, and its spin splittings have had only one test against measurement (Sakano et al., arXiv:1205.3005)."}, "notes": ["The bands, and so the gap, were made self-consistent with spin–orbit coupling, with no atom moved.", "The remaining notes are on the crystal's structure and ground state.", "The gap in r²SCAN+rVV10 is typically 20 to 30% too narrow, by our tests.", "With spin–orbit coupling a gap in r²SCAN+rVV10 is usually too narrow, so it needn't be nearer the real one than the gap without."], "structure": {"cell": {"a": 5.949, "c": 11.752}, "sites": [["Zn", "8g", 0.1697, 0.2564, 0.1272], ["As", "2a", 0, 0, 0], ["P", "2c", 0, 0.5, 0.25], ["I", "2b", 0, 0, 0.5], ["I", "2d", 0, 0.5, 0.75]], "relaxed_in": "r²SCAN+rVV10", "starting_structure": "a calculated one from the Open Quantum Materials Database"}, "values": {"r²SCAN_gap_without_the_coupling_eV": 2.14, "r²SCAN_gap_with_the_coupling_eV": 1.98, "valence_top_at": "Γ", "conduction_bottom_at": "Γ", "valence_split_off_energy_eV": 0.47, "valence_spin_splitting_meV": 0, "valence_spin_splitting_coefficient_α_eV_Å": "under 0.05", "conduction_spin_splitting_meV": 0, "conduction_spin_splitting_coefficient_α_eV_Å": "under 0.05"}, "ground_state": {"method": "r²SCAN+rVV10", "program": "dft", "energy_above_hull_meV_per_atom": 2, "magnetic_order": "none"}, "notes_on_the_results": {"notes": ["Without the coupling, the valence edge at Γ has three levels within 263 meV. With it, the second pair of levels there lies 142 meV lower than the first, and the third 597 meV lower. That fits one threefold level which the crystal field has split, with a split-off energy of 471 meV, though the levels' orbitals weren't examined.", "Without the coupling, the conduction edge isn't a threefold level that lies clear of the other bands, so it gets no split-off energy.", "Spins at the valence edge: the band's two branches lie within 1 meV of each other. Near Γ they have no splitting that is linear in k, or one with a coefficient under 0.05 eV Å. The fit gives about 0.017, which is too small to be resolved here.", "Spins at the conduction edge: the band's two branches lie within 1 meV of each other. Near Γ they have no splitting that is linear in k, or one with a coefficient under 0.05 eV Å. The fit gives about 0.012, which is too small to be resolved here."]}, "run_times": {"this_property": ["r²SCAN single point, 2 runs (8 atoms): 17 s (4×4×4 k-mesh) and 26 s (200 k-points) on 4 vCPUs (Intel Xeon).", "r²SCAN single point with band energies, 2 runs (8 atoms, 4×4×4 k-mesh): 17 s (bands at 28 k-points) and 26 s (bands at 62 k-points) on 4 vCPUs (Intel Xeon).", "r²SCAN+SOC single point with band energies (8 atoms, 4×4×4 k-mesh, with a search for the band edges over many further k-points): 19 s on 16 vCPUs (Intel Xeon).", "Together these used 11 vCPU-minutes."]}}